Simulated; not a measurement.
{"formula": "SrRuSi2", "space_group": "P2_1/m", "property": "electric field gradients and quadrupole couplings", "method": {"name": "r²SCAN", "program": "dft", "known_error": "In our tests on 74 crystals, 83 quadrupole couplings of various elements lay typically 10% from the measured ones, and within 25% four times in five, though small ones can be far off."}, "notes": ["The gradients are for atoms at rest. Vzz is the tensor's principal value of largest size. A coupling is the size of eQVzz/h, for the isotope's tabulated quadrupole moment Q (Stone, IAEA, INDC(NDS)-0833, 2021). A site's number counts its element's sites in the structure's order."], "caution": "Some of these results are doubtful; see the notes after them.", "structure": {"cell": {"a": 4.632, "b": 4.045, "c": 8.441, "beta": 102.92}, "sites": [["Sr", "2e", 0.0818, 0.25, 0.1969], ["Ru", "2e", 0.3782, 0.25, 0.6113], ["Si", "2e", 0.4662, 0.25, 0.9082], ["Si", "2e", 0.8273, 0.25, 0.5066]], "relaxed_in": "r²SCAN", "starting_structure": "a calculated one from the Open Quantum Materials Database"}, "values": {"sites": {"Sr": {"Vzz_1e21_V_per_m2": -0.64, "asymmetry": 0.61, "isotope": "87Sr", "quadrupole_coupling_size_MHz": 4.73, "highest_NQR_line_MHz": 0.763}, "Ru": {"Vzz_1e21_V_per_m2": 3.61, "asymmetry": 0.37, "Vzz_axis": "along b", "isotope": "101Ru", "quadrupole_coupling_size_MHz": 40.1, "highest_NQR_line_MHz": 11.7}, "Si1": {"Vzz_1e21_V_per_m2": 2.75, "asymmetry": 0.61}, "Si2": {"Vzz_1e21_V_per_m2": 1.56, "asymmetry": 0.6}}}, "ground_state": {"method": "r²SCAN", "program": "dft", "energy_above_hull_meV_per_atom": 18, "magnetic_order": "none"}, "notes_on_the_results": {"notes": ["By Löwdin's projections, Ru's d orbitals hold 7.56 electrons, and dxy + dx²−y² − (dxz + dyz)/2 − dz² is −0.06, with z along the axis of Vzz. These counts move charge from anions to cations, so they compare only between sites with like neighbours, and to about 0.03 electron. A positive imbalance makes Vzz more positive, but uneven p orbitals, which aren't counted, often outweigh it.", "At Sr, Si1 and Si2, a coarser mesh of k-points may change the gradient by up to a quarter, or by 0.04 × 10²¹ V/m² where it is small."]}, "run_times": {"this_property": ["r²SCAN single point with electric field gradients, 2 runs (8 atoms): 10 s (1,188 k-points) and 19 s (2,400 k-points) on 16 vCPUs (AMD EPYC).", "r²SCAN single point (8 atoms, 540 k-points): 8 s on 16 vCPUs (AMD EPYC).", "Together these used 9.9 vCPU-minutes."]}}